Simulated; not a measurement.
{"formula": "Ti2CAs", "space_group": "R3m", "property": "relaxed structure and formation energy", "method": {"name": "r²SCAN", "program": "dft", "known_error": "On compounds other than oxides and halides in our tests, it missed measured formation enthalpies by 0.06 eV per atom and volumes by 1.6% on average. Its competing phases and elements may have used any of our builds. Put on one zero, their energies agreed within 0.13 meV per atom in nine of ten, but about one magnetic run in fifty ended in another state."}, "notes": ["A learned potential took the relaxation's first steps, and DFT finished it. No distortion of lower symmetry was looked for, except any that an order of spins or orbitals brings, so the crystal may be unstable against one.", "The hull is built from a list of measured and predicted phases of these elements, in the same method. Most of those were relaxed by a learned potential and then loosely by DFT, which in a few left the potential's cell as it was.", "In our tests the cohesive energies of 22 transition metals missed by 0.4 eV per atom on average, and a compound carries its elements' errors in proportion.", "The states at the Fermi level are averaged over about 0.1 eV.", "A label such as Ti1 counts that element's sites, in the structure's order."], "values": {"formation_energy_eV_per_atom": -0.946, "energy_above_hull_meV_per_atom": 78, "cohesive_energy_eV_per_atom": 5.91, "band_gap_eV": 0.0, "states_at_fermi_level_per_eV_per_atom": 0.65, "unenhanced_sommerfeld_coefficient_mJ_per_K2_per_mol_of_atoms": 1.53, "density_g_per_cm3": 5.72, "volume_Å3_per_atom": 13.27, "magnetic_order": "none", "dimensions_of_bonding": 3, "is_polar": true, "nearest_neighbours_Å": {"Ti–C": 2.14, "Ti–As": 2.63}, "neighbours": {"Ti1": "3 C at 2.17 Å, 3 As at 2.67 Å and 9 Ti (3 at 2.93 and 6 at 3.16 Å) [TiC₃As₃ trigonal prism]", "Ti2": "3 C at 2.14 Å, 3 As at 2.63 Å and 9 Ti (3 at 2.93 and 6 at 3.16 Å) [TiC₃As₃ octahedron, angles 74 to 96°]", "C": "6 Ti (3 at 2.14 and 3 at 2.17 Å)", "As": "6 Ti (3 at 2.63 and 3 at 2.67 Å)"}, "lowest_mixture_of_other_formulas": [{"formula": "Ti3C2As", "space_group": "P6_3/mmc", "share_of_atoms": 0.75, "formation_energy_eV_per_atom": -1.012, "structure_is_from": "OQMD"}, {"formula": "TiAs", "space_group": "P6_3/mmc", "share_of_atoms": 0.25, "formation_energy_eV_per_atom": -1.06, "structure_is_from": "the Materials Project"}], "energy_above_that_mixture_meV_per_atom": 78}, "structure": {"cell": {"a": 3.162, "c": 18.383}, "sites": [["Ti", "3a", 0, 0, 0], ["Ti", "3a", 0, 0, 0.2089], ["C", "3a", 0, 0, 0.6025], ["As", "3a", 0, 0, 0.7723]], "relaxed_in": "r²SCAN", "before_relaxation": {"source": "a calculated one from the Alexandria database", "space_group": "R3m", "cell": {"a": 3.156, "c": 18.64}, "sites": [["Ti", "3a", 0, 0, 0], ["Ti", "3a", 0, 0, 0.2103], ["C", "3a", 0, 0, 0.6037], ["As", "3a", 0, 0, 0.773]]}}, "notes_on_the_results": {"notes": ["Through its 3 C and 3 As, each Ti shares a face with 1 Ti, edges with 9 Ti, and corners with 9 Ti (Ti–C/As–Ti 140 to 178°).", "The formation energy is relative to ω-Ti (lower in r²SCAN than its usual form), graphite and black As (not its usual form).", "Another structure of this formula, one from Alexandria in space group P6_3/mmc, lies 64 meV per atom below the crystal. That structure has a formation energy of −1.010 eV per atom and 13.3 Å³ per atom, and is listed with 8 atoms in its primitive cell. On its own mesh of k-points, that structure's gap is zero in r²SCAN.", "No lower state came from starting with parallel or opposed spins."]}, "run_times": {"relaxation_and_ground_state": ["The learned potential PET-MAD, first guess at the structure, which DFT may not use (4 atoms): 13 s on 4 vCPUs (AMD EPYC).", "r²SCAN single point, 7 runs: from 6 s (4 atoms, 722 k-points, light settings) to 32 s (8 atoms, 361 k-points, spin-polarised, light settings) on 4 vCPUs (Intel Xeon), summing to 94 s.", "r²SCAN single point, 2 runs (8 atoms, 392 k-points, spin-polarised, light settings): 6 to 10 s each on 16 vCPUs.", "r²SCAN relaxation (4 atoms, 864 k-points, 7 steps): 17 s on 4 vCPUs (Intel Xeon).", "r²SCAN relaxation (4 atoms, 4,624 k-points, 5 steps): 18 s on 16 vCPUs (Intel Xeon).", "r²SCAN single point with band energies (4 atoms, 1,024 k-points, bands at 438 k-points): 17 s on 4 vCPUs (Intel Xeon).", "Together these used 18 vCPU-minutes."]}}